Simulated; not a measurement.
{"film": "amorphous In–Ga–Zn oxide (In:Ga:Zn = 4:1:1)", "defect": "an oxygen vacancy", "method": "Plane-wave PAW DFT in VASP 6.6.1, with the potentials In_d, Ga_d_GW, Zn, O and H, at 450 eV, in a periodic amorphous cell of about 72 metal atoms, made self-consistent at the one k-point (¼, ¼, ¼). Each run begins with a rough one in PBEsol, which in a charged cell gives a BRMIX warning, as it starts from neutral atoms. Every run is a single point at a structure that r²SCAN relaxed in our DFT code, in a cell that a learned potential had quenched. A defect's structure is a minimum from a search about one site. It needn't be the lowest there, nor its charge the stable one. The cell has one defect for about 100 O, and a uniform background cancels any charge. Its O are matched to the perfect film's by the least movement, which also names any vacant site, and a distance from the defect is from the nearest of that site and its H. r²SCAN and LAK are meta-GGAs, and HSE06 is a screened hybrid. A shift is a core electron's binding energy, as XPS sees it, less its element's mean in the perfect cell. An initial-state shift has no hole, and is that of the depth of r²SCAN's 1s level, for the metals too. A shift with the hole comes from the cost in total energy of taking an electron from one atom's O 1s, In 3d, Ga 2p or Zn 2p shell and out of the cell, while the valence electrons relax, without spin, and the atoms and the other core electrons are held. That cost less the 1s level's depth is set against its mean over eight O, or two atoms of that metal, drawn at random from the perfect cell, and the difference is added to the initial-state shift. A defect's cell is aligned with the perfect one on the levels of the half of the atoms that lie furthest from the defect. The atoms described are any hydroxyl's O, the nearest metal to any H on metal and, where electrons are trapped, the nearby metal or pair of metals whose spheres gain most s electrons in r²SCAN. Beside an H, those must also match the metals that hold the electrons in our DFT code. If that leaves no O or no metal, the most changed one is added, which is that within 4 Å whose 1s level the defect moves most, up or down. In, Ga and Zn count as bonded to O within 2.65, 2.35 and 2.5 Å, and to H within 2.45, 2.2 and 2.25, and H to O within 1.3.", "film's_making": "The film is modelled by 7 cubic, periodic and stoichiometric cells of 174 atoms, with no surface and no hydrogen of their own. A learned potential cooled each from a melt, at 10 K/ps from 1,900 to 700 K, at no pressure. 1 more of this film's cells was dropped for beginning to crystallise. r²SCAN relaxed the cells to zero pressure, though a cube keeps a shear stress of about 1 GPa, and aged them: it put a vacancy (neutral, and +2) or a proton at each O, or a hydride beside each metal atom, relaxed, undid that and relaxed again, and kept any form that was over 0.04 eV lower with no O–O or metal–metal bond. A wider search can still find lower ones. A sputtered or ALD film isn't made so, and its structure may differ.", "known_errors": "An initial-state shift can have the wrong sign beside a defect: in our first 450 or so defects, r²SCAN's hole added 0.4 to 1.0 eV at a hydroxyl, and took 0.3 to 1.0 eV from a metal with trapped electrons, 0.2 ± 0.1 from a hydride's metal and 0.1 ± 0.2 from an O beside a vacancy. Beside a charged defect that was alone, with no free carriers, the shifts would be roughly 0.2 eV higher for each positive charge and lower for each negative one, which can be 100% of them, and that isn't added. The few drawn atoms leave the zero of the shifts with a hole unsure by about 0.04 eV, or 8% of a shift of 0.5 eV. In five defects' cells, a cutoff of 600 eV or four k-points moved r²SCAN's shifts by at most 0.01 eV, or 2% of their mean size. Between gases, such shifts were within about 5% of those of PySCF with all electrons, though each metal had only two or three gases. No larger cell was tried, and no second code has repeated a film.", "lab_check": "Against hydroxyls' measured O 1s shifts in eight crystalline hydroxides and oxyhydroxides, r²SCAN's were 14% (0.16 eV) off on average, mostly too small, which passes our bar of 25%. LAK's and HSE06's were 12% off. In amorphous InGaZnO₄, ZnGa₂O₄ and ZnAl₂O₄, seven separations of O 1s from a metal's line, less the same in that metal's own oxide, were 92% (0.23 eV) off in r²SCAN, which misses that bar, though the sources themselves scatter by 0.1 to 0.3 eV. The shifts of metal–metal bonds in GaSe and InSe had the right sign and were 33% too small, but are too few for a test. No shift at a vacancy or a hydride was checked.", "series": "XPS shifts: oxygen vacancies in amorphous In–Ga–Zn oxide (In:Ga:Zn = 4:1:1)", "cell": {"name": "cell 1, site 134, from a later search", "atoms_with_no_defect": "In48 Ga12 Zn12 O102", "side_Å": 13.16, "film's_density_g/cm³": 6.37}, "charge": "+2", "metals_about_the_vacant_site_in_the_perfect_film": "In3Ga", "atoms_within_4_Å_of_the_defect_or_described_below,_by_their_numbers_in_this_cell,_xyz_in_Å": "the vacant site: 0.00 0.00 0.00; O 90: 0.27 -0.57 1.67; Ga 54: -1.40 0.20 1.83; O 107: 1.24 2.10 0.40; O 146: -2.25 -0.89 0.56; In 6: -0.30 2.35 -0.96; In 18: -1.19 -2.06 -1.07; In 43: 2.52 0.48 0.55; Zn 71: 0.91 -2.35 1.08; O 75: -1.29 2.01 1.48; O 96: 0.89 -1.80 -2.04; O 120: -2.10 -0.60 -2.10; O 110: 0.13 1.39 -2.73; O 158: 2.59 -1.73 0.15; O 137: -2.32 2.22 -0.87; O 131: -0.22 -3.54 0.10; O 152: 3.17 0.78 -1.44; In 45: 0.50 2.71 2.27; In 4: -3.45 0.43 -0.87; In 42: 1.80 0.11 -3.12; In 8: 1.24 -0.75 3.61; O 105: 2.99 -0.24 2.50; Ga 51: 2.74 -2.33 -1.61", "atoms": [{"line": "O 1s of atom 146", "is": "the most changed O within 4 Å", "neighbours_(and_how_many_O_each_metal_has)": "Ga at 1.89 Å (4 O), Ga at 1.89 Å (4 O), In at 2.27 Å (5 O), In at 2.28 Å (6 O)", "from_the_defect_Å": 2.49, "in_the_perfect_film": "Ga at 1.86 Å (5 O), Ga at 1.89 Å (5 O), In at 2.23 Å (6 O), In at 2.29 Å (6 O)", "moved_from_there_Å": 0.18, "initial-state_shift_in_r²SCAN_eV": 0.89, "of_which_the_change_from_the_perfect_film_eV": 0.47, "shift_with_the_hole_eV": {"r²SCAN": 1.06, "LAK": 1.09, "HSE06": 1.1}}, {"line": "In 3d of atom 18", "is": "the most changed metal within 4 Å", "neighbours": "O at 2.01, 2.12, 2.12, 2.27 and 2.31 Å; nearest metal Zn at 3.01 Å", "from_the_defect_Å": 2.61, "in_the_perfect_film": "O at 2.07, 2.18, 2.21, 2.24, 2.29 and 2.31 Å; nearest metal Zn at 2.97 Å", "moved_from_there_Å": 0.45, "initial-state_shift_in_r²SCAN_eV": 0.69, "of_which_the_change_from_the_perfect_film_eV": 0.39, "shift_with_the_hole_eV": {"r²SCAN": 0.62, "LAK": 0.67, "HSE06": 0.66}}], "other_atoms_within_4_Å": {"columns": "the atom (and its neighbours), its distance from the defect in Å, its initial-state shift in r²SCAN, and the change in that from the perfect film, in eV", "rows": ["O 90 (InGaZn, was In2GaZn) 1.79 0.27 0.10", "Ga 54 (4 O, was 5 O) 2.31 0.30 0.33", "O 107 (In3) 2.47 0.07 0.42", "In 6 (4 O, was 6 O) 2.56 0.02 0.35", "In 43 (5 O) 2.63 0.38 0.34", "Zn 71 (4 O) 2.74 0.28 -0.13", "O 75 (InGa2, was In2Ga2) 2.81 0.15 0.09", "O 96 (In3Ga) 2.87 0.35 0.14", "O 120 (In3) 3.03 -0.09 0.15", "O 110 (In4) 3.06 0.04 0.20", "O 158 (In2GaZn) 3.12 0.55 0.16", "O 137 (In2Ga) 3.33 -0.53 0.37", "O 131 (In3Zn) 3.55 1.00 0.33", "O 152 (In4) 3.57 0.02 0.20", "In 45 (5 O) 3.57 -0.01 0.04", "In 4 (6 O) 3.58 0.00 0.34", "In 42 (6 O) 3.60 -0.04 0.10", "In 8 (6 O) 3.89 -0.11 -0.10", "O 105 (In4, was In3) 3.91 0.19 0.00", "Ga 51 (4 O, was 5 O) 3.94 0.24 0.12"]}, "initial-state_shifts_in_r²SCAN_of_the_cell's_101_O": {"mean_change_from_the_perfect_film_of_the_12_within_4_Å_eV": 0.22, "greatest_eV": {"here": 1.0, "at_the_same_sites_in_the_perfect_film": 0.9}, "number_over_+0.8_eV": {"here": 3, "at_the_same_sites_in_the_perfect_film": 1}}, "rough_addition_to_the_shifts_beside_the_defect_if_it_were_alone,_with_no_background_or_free_carriers,_as_a_point_charge_in_the_film's_calculated_static_permittivity_eV": 0.36, "mean_seconds_for_one_hole_on_16_vCPUs,_with_the_last_two_starting_from_r²SCAN's_orbitals": {"the start in PBEsol": 245, "r²SCAN": 483, "LAK": 592, "HSE06": 2961}, "run_times": ["r²SCAN ground state, with core levels and field gradients, in VASP, 2 runs (173 to 174 atoms): 469 to 475 s each on 16 vCPUs (AMD EPYC, Intel Xeon).", "single points with a core hole in r²SCAN, then LAK, then HSE06, in VASP, 2 runs (173 atoms): 4,185 to 4,380 s each on 16 vCPUs (AMD EPYC).", "LAK ground state, with core levels and field gradients, in VASP (173 atoms): 957 s on 16 vCPUs (AMD EPYC).", "HSE06 ground state, with core levels and field gradients, in VASP (173 atoms): 2,631 s on 16 vCPUs (Intel Xeon)."]}